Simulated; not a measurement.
{"formula": "FeAsTe", "space_group": "P2_1/c", "property": "refractive index and optical absorption", "method": {"name": "r²SCAN by independent particles, moved to HSE06's gap, without excitons, local fields, phonons or spin–orbit coupling", "program": "dft", "known_error": "In our tests on 54 crystals with direct gaps over 1.2 eV, it missed the refractive index measured below the gap by 3% on average, while Abbe numbers were about a quarter too high, and absorption near the edge was often only half the measured."}, "notes": ["If p, d or f levels of Te form a band edge, spin–orbit coupling mixes them, which can brighten a weak or forbidden transition, though not one that parity forbids, and can shrink the spread between polarisations.", "The onsets share the error of HSE06's gap. In our tests on eight compounds of Cr, Fe, Co or Ni without moments, HSE06's gap was always wider than the measured one, by 0.5 to 2.3 eV, about as much as it lay above plain r²SCAN's.", "Coordinates of k are in the reciprocal axes of the conventional cell."], "caution": "Some of these results are doubtful; see the notes after them.", "values": {"refractive_index_at_long_wavelengths": 4.17, "electronic_permittivity": 17.4, "refractive_index_at_589_nm": 5.06, "refractive_index_at_589_nm_by_polarisation": {"along b": 4.95, "at 35° from c": 5.01, "at 11° from a": 5.24}, "birefringence_at_long_wavelengths": 0.246, "birefringence_at_589_nm": 0.284, "abbe_number": null, "onset_of_direct_absorption_at_1_per_μm_eV": 1.71, "onset_above_band_gap_eV": 0.17, "onset_of_direct_absorption_at_10_per_μm_eV": 1.86, "direct_absorption_at_589_nm_per_μm": 16, "efficiency_of_an_ideal_solar_cell_0.5_μm_thick_by_direct_absorption_percent": 26.5}, "structure": {"cell": {"a": 6.201, "b": 6.102, "c": 6.226, "beta": 114.13}, "sites": [["Fe", "4e", 0.2146, 0.0094, 0.2078], ["As", "4e", 0.1431, 0.1478, 0.8376], ["Te", "4e", 0.3464, 0.6284, 0.1342]], "relaxed_in": "r²SCAN", "starting_structure": "a calculated one from the Materials Project"}, "ground_state": {"method": "r²SCAN", "program": "dft", "energy_above_hull_meV_per_atom": 0, "magnetic_order": "none"}, "notes_on_the_results": {"notes": ["Every transition is moved up by 0.69 eV, which makes the least direct gap 1.61 eV, as in HSE06. The band gap in HSE06 is 1.54 eV, and without phonons nothing is absorbed between the two.", "The transition across r²SCAN's least direct gap, at the zone-boundary point k = (0.5, 0, 0), is weak: its Kane energy 2|p|²/m is 0.18 eV, as a mean over polarisations. The first transition at that point whose mean Kane energy is 1 eV or more lies 1.62 eV higher.", "Some polarisation reaches 1 per μm at 1.63 eV, and at 1.79 eV all of them do, a spread of 0.16 eV. The first polarisation lies at 20° from c and the last at 35° from a, 81° apart.", "Up to 9 eV, the mean ε₂, smoothed, has a peak of 29 at 3.8 eV.", "Light of 589 nm lies above the direct gap, so the index there is the real part of a complex one, which we haven't tested and which can change fast with the wavelength. The mean index doesn't rise from 656 nm to 486, where it is 5.24 and 5.16, so it has no Abbe number.", "Sunlight (AM1.5G) offers 27.7 mA/cm² above the band gap of 1.54 eV, of which a film 500 nm thick on a mirror, with no reflection at its front, absorbs 23.3 by direct transitions. With only the radiative loss of a perfect absorber with that gap, a film's efficiency would be 26.5%.", "If this gap lies between the filled and the empty d levels of Fe, HSE06 may overstate it, since in pyrite it sets such levels over 1 eV farther apart than GW does (Zhang and Jiang, 2021, Front. Chem. 9, 747972). The onsets would then be too high, and the index too low.", "The remaining notes are on the crystal's structure and ground state.", "Without spin–orbit coupling, a narrow gap in r²SCAN of a compound of Sb, Te, Hg or Tl can be too wide as well as too narrow."]}, "run_times": {"this_property": ["HSE06 single point with band energies (12 atoms, 72 k-points, bands at 7 k-points): 3.9 min on 16 vCPUs (AMD EPYC).", "r²SCAN single point with independent-particle optics, 2 runs (12 atoms, 144 k-points): 44 s (1 k-point for the optics, 37 empty bands) and 15 min (64 empty bands) on 4 vCPUs (AMD EPYC).", "Together these used 2.1 vCPU-hours."]}}